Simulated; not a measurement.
{"formula": "SrCuAgSi2", "space_group": "I-4m2", "property": "electric field gradients and quadrupole couplings", "method": {"name": "r²SCAN", "program": "dft", "known_error": "In our tests on 74 crystals, 83 quadrupole couplings of various elements lay typically 10% from the measured ones, and within 25% four times in five, though small ones can be far off."}, "notes": ["The gradients are for atoms at rest. Vzz is the tensor's principal value of largest size. A coupling is the size of eQVzz/h, for the isotope's tabulated quadrupole moment Q (Stone, IAEA, INDC(NDS)-0833, 2021)."], "caution": "Some of these results are doubtful; see the notes after them.", "structure": {"cell": {"a": 4.291, "c": 10.191}, "sites": [["Sr", "2a", 0, 0, 0], ["Cu", "2c", 0, 0.5, 0.25], ["Ag", "2d", 0, 0.5, 0.75], ["Si", "4e", 0, 0, 0.3833]], "relaxed_in": "r²SCAN", "starting_structure": "a calculated one from the Open Quantum Materials Database"}, "values": {"sites": {"Sr": {"Vzz_1e21_V_per_m2": 1.6, "asymmetry": 0.0, "isotope": "87Sr", "quadrupole_coupling_size_MHz": 11.8, "highest_NQR_line_MHz": 1.97}, "Cu": {"Vzz_1e21_V_per_m2": -0.37, "asymmetry": 0.0, "Vzz_axis": "along c", "isotope": "63Cu", "quadrupole_coupling_size_MHz": 1.96, "highest_NQR_line_MHz": 0.981}, "Ag": {"Vzz_1e21_V_per_m2": -0.69, "asymmetry": 0.0}, "Si": {"Vzz_1e21_V_per_m2": 0.63, "asymmetry": 0.36}}}, "ground_state": {"method": "r²SCAN", "program": "dft", "energy_above_hull_meV_per_atom": 49, "magnetic_order": "none"}, "notes_on_the_results": {"notes": ["By Löwdin's projections, Cu's d orbitals hold 9.72 electrons, and dxy + dx²−y² − (dxz + dyz)/2 − dz² is +0.02, with z along the axis of Vzz. These counts move charge from anions to cations, so they compare only between sites with like neighbours, and to about 0.03 electron. A positive imbalance makes Vzz more positive, but uneven p orbitals, which aren't counted, often outweigh it.", "At Sr, Ag and Si, a coarser mesh of k-points may change the gradient by up to a quarter, or by 0.04 × 10²¹ V/m² where it is small."]}, "run_times": {"this_property": ["r²SCAN single point with electric field gradients, 2 runs (5 atoms): 20 s (2,025 k-points) and 35 s (4,608 k-points) on 4 vCPUs (AMD EPYC).", "r²SCAN single point (5 atoms, 972 k-points): 18 s on 4 vCPUs (AMD EPYC).", "Together these used 4.9 vCPU-minutes."]}}